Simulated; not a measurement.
{"formula": "TbNiGa4", "space_group": "Cmcm", "property": "electric field gradients and quadrupole couplings", "method": {"name": "r²SCAN", "program": "our DFT code", "known_error": "In our tests on 74 crystals, 83 quadrupole couplings of various elements lay typically 10% from the measured ones, and within 25% four times in five, though small ones can be far off."}, "notes": ["The gradients are for atoms at rest. Vzz is the tensor's principal value of largest size. A coupling is the size of eQVzz/h, for the isotope's tabulated quadrupole moment Q (Stone, IAEA, INDC(NDS)-0833, 2021). A site's number counts its element's sites in the structure's order.", "The gradient at Ni is less sure than the known error says. In our repeats of gradients over 0.3 × 10²¹ V/m² that passed our other checks, our DFT code's and VASP's sizes differed by over a quarter at 17 of 48 sites of Ni and 12 of 44 of Ir, against 4% of all others.", "In our tests on five metals of lanthanides with 4f in the core, each relaxed in both codes, our DFT code's and VASP's gradients at atoms other than the lanthanide and Pt differed by up to a quarter, and small ones and their asymmetries by more.", "Any hyperfine field from the 4f moments of Tb is left out.", "The remaining notes are on the crystal's structure and ground state.", "Tb is calculated as trivalent, with its 4f electrons held in the core, so their moment and levels are left out. Its PAW file is pslibrary's, regenerated with an added f projector that was set by agreement with VASP."], "caution": "Some of these results are doubtful; see the notes after them.", "structure": {"cell": {"a": 4.066, "b": 15.205, "c": 6.522}, "sites": [["Tb", "4c", 0, 0.3819, 0.25], ["Ni", "4c", 0, 0.7241, 0.25], ["Ga", "4a", 0, 0, 0], ["Ga", "4c", 0, 0.572, 0.25], ["Ga", "8f", 0, 0.1866, 0.0522]], "relaxed_in": "r²SCAN", "starting_structure": "a calculated one from the Materials Project"}, "values": {"sites": {"Tb": {"Vzz_1e21_V_per_m2": null}, "Ni": {"Vzz_1e21_V_per_m2": -1.72, "asymmetry": 0.24, "isotope": "61Ni", "quadrupole_coupling_size_MHz": 6.74, "highest_NQR_line_MHz": 3.4}, "Ga1": {"Vzz_1e21_V_per_m2": 5.08, "asymmetry": 0.87, "Vzz_axis": "at 47° to its shortest bond (to Ga)", "isotope": "69Ga", "quadrupole_coupling_size_MHz": 21.0, "highest_NQR_line_MHz": 11.7}, "Ga2": {"Vzz_1e21_V_per_m2": -10.6, "asymmetry": 0.2, "Vzz_axis": "along b (towards a neighbouring Ni)", "isotope": "69Ga", "quadrupole_coupling_size_MHz": 43.9, "highest_NQR_line_MHz": 22.1}, "Ga3": {"Vzz_1e21_V_per_m2": 6.53, "asymmetry": 0.71, "Vzz_axis": "at 49° to its shortest bond (to Ni)", "isotope": "69Ga", "quadrupole_coupling_size_MHz": 27.0, "highest_NQR_line_MHz": 14.6}}}, "ground_state": {"method": "r²SCAN", "program": "our DFT code", "energy_above_hull_meV_per_atom": 4, "magnetic_order_without_4f_moments": "none"}, "notes_on_the_results": {"notes": ["In 10²¹ V/m², Vzz comes out as +8.89 (asymmetry 0.04) at Tb. That isn't given as a value, since the 4f electrons are frozen as a round shell, which leaves out their own gradient.", "By Löwdin's projections, Ga1's p orbital along the axis of Vzz holds 0.60 electrons, and the two across it 0.72 each on average; Ga2's p orbital along the axis of Vzz holds 0.82 electrons, and the two across it 0.63 each on average; Ga3's p orbital along the axis of Vzz holds 0.68 electrons, and the two across it 0.81 each on average. These counts move charge from anions to cations, so they compare only between sites with like neighbours, and to about 0.03 electron. In our tests an imbalance of under 0.2 electron followed the gradient poorly.", "At Ni, a coarser mesh of k-points may change the gradient by up to a quarter, or by 0.04 × 10²¹ V/m² where it is small.", "Where the asymmetry is near 1, Vzz's sign and axis say little."]}, "run_times": {"this_property": ["Our DFT code, r²SCAN single point with electric field gradients, 2 runs (12 atoms): 18 s (480 k-points) and 26 s (1,080 k-points) on 16 vCPUs (AMD EPYC).", "Our DFT code, r²SCAN single point (12 atoms, 480 k-points): 20 s on 16 vCPUs (AMD EPYC).", "Together these used 17 vCPU-minutes."]}}